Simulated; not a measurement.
{"formula": "La4Bi4O3S8F", "space_group": "I-42m", "property": "Bader charges", "method": {"name": "r²SCAN+rVV10, with Bader's analysis of the density", "program": "our DFT code", "known_error": "In our tests on over 100 crystals, our DFT code's and VASP's mean charges of an element differed by 0.01 e in the median, and by about 0.3 e at most, in perchlorates, where our DFT code's match a calculation with all the electrons."}, "notes": ["Sites are numbered by element in the order of the structure's list, and are given only where an element's atoms differ by 0.05 e or more.", "A Bader charge is not an oxidation state: in a salt it's usually smaller, and in an alloy it also counts how the atoms share the space.", "Our own script averages the atoms' charges, and gives any maximum of the density on a bond between two like atoms of a non-metal or metalloid to those atoms.", "Electrons between the atoms, as in an electride, count as an atom's unless the density has a maximum there.", "The values leave out spin–orbit coupling."], "structure": {"cell": {"a": 5.727, "c": 27.076}, "sites": [["La", "8i", 0.2396, 0.2396, 0.0489], ["Bi", "8i", 0.2492, 0.2492, 0.3115], ["O", "2a", 0, 0, 0], ["O", "4c", 0, 0.5, 0], ["S", "8i", 0.2461, 0.2461, 0.4057], ["S", "8i", 0.245, 0.245, 0.1916], ["F", "2b", 0, 0, 0.5]], "relaxed_in": "r²SCAN+rVV10", "starting_structure": "a calculated one from the Materials Project"}, "values": {"mean_charges_e": {"La": 2.1, "Bi": 1.24, "O": -1.33, "S": -1.07, "F": -0.82}, "charges_of_unlike_sites_e": {"S1": -1.14, "S2": -0.99}, "mean_basin_volumes_Å3": {"La": 19.2, "Bi": 23.4, "O": 12.7, "S": 28.0, "F": 11.4}}, "ground_state": {"method": "r²SCAN+rVV10", "program": "our DFT code", "energy_above_hull_meV_per_atom": 2, "magnetic_order": "none"}, "notes_on_the_results": {"notes": ["The remaining notes are on the crystal's structure and ground state.", "The ground state's Fermi level lies about 0.5 eV above a gap of about 1.1 eV, with 1 electron between them for every 20 atoms.", "Spin–orbit coupling takes the ground state's density of states at the Fermi level from 0.19 to 0.15 per eV per atom."]}, "run_times": {"this_property": ["Our DFT code, r²SCAN+rVV10 single point with Bader charges (20 atoms, 243 k-points): 29 s on 16 vCPUs (AMD EPYC)."]}}